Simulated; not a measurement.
{"formula": "C9H8N2O7", "space_group": "Fdd2", "property": "refractive index and optical absorption", "method": {"name": "r²SCAN+rVV10 by independent particles, moved to HSE06's gap, without excitons, local fields, phonons or spin–orbit coupling", "program": "dft", "known_error": "In our tests on three crystals of molecules or rare-gas atoms the refractive index was 6 to 9% too high, partly because their relaxed cells are denser than the measured ones."}, "notes": ["Local fields, which are strong in a molecule or a molecular ion, would lower the index most along its bonds, and can halve the birefringence, though they hardly changed a carbonate's.", "The onsets rest on HSE06's gap, which is too narrow in such crystals, and leave out excitons, which lower a real edge and so take back much of that error, or reverse it. In our two tests, that gap lay 0.3 and 0.4 eV above the measured edge of absorption.", "The remaining notes are on the crystal's structure and ground state.", "In a crystal of molecules, the gap in r²SCAN+rVV10 was typically 35 to 45% narrower than by G₀W₀ in our tests."], "values": {"refractive_index_at_long_wavelengths": 1.65, "electronic_permittivity": 2.71, "refractive_index_at_589_nm": 1.67, "refractive_index_at_589_nm_by_polarisation": {"along a": 1.67, "along b": 1.72, "along c": 1.6}, "birefringence_at_long_wavelengths": 0.113, "birefringence_at_589_nm": 0.123, "abbe_number": 51, "onset_of_direct_absorption_at_1_per_μm_eV": 6.04, "onset_above_band_gap_eV": 0.06, "onset_of_direct_absorption_at_10_per_μm_eV": 6.8, "direct_absorption_at_589_nm_per_μm": 0, "efficiency_of_an_ideal_solar_cell_0.5_μm_thick_by_direct_absorption_percent": 0.0}, "structure": {"cell": {"a": 13.173, "b": 14.254, "c": 10.178}, "sites": [["C", "8a", 0, 0, 0], ["C", "16b", 0.007, 0.2197, 0.2378], ["C", "16b", 0.0228, 0.136, 0.6166], ["C", "16b", 0.0657, 0.2342, 0.6438], ["C", "16b", 0.0777, 0.3683, 0.1861], ["H", "16b", 0.0116, 0.1233, 0.5118], ["H", "16b", 0.0689, 0.2775, 0.5555], ["H", "16b", 0.0707, 0.0796, 0.6549], ["H", "16b", 0.1084, 0.4836, 0.9358], ["O", "8a", 0, 0, 0.8833], ["O", "16b", 0.0053, 0.1432, 0.2881], ["O", "16b", 0.0808, 0.0144, 0.081], ["O", "16b", 0.1068, 0.1779, 0.9358], ["N", "16b", 0.0845, 0.2854, 0.2569]], "relaxed_in": "r²SCAN+rVV10", "starting_structure": "a measured one from the Crystallography Open Database"}, "ground_state": {"method": "r²SCAN+rVV10", "program": "dft", "energy_above_hull_meV_per_atom": 323, "magnetic_order": "none"}, "notes_on_the_results": {"notes": ["Every transition is moved up by 1.34 eV, which makes the least direct gap 5.98 eV, as in HSE06. That is also its band gap.", "The transition across r²SCAN+rVV10's least direct gap, at Γ, is weak: its Kane energy 2|p|²/m is 0.04 eV, as a mean over polarisations (0.00 along a, 0.12 along b and 0.00 along c). The first transition at that point whose mean Kane energy is 1 eV or more lies 0.92 eV higher.", "The polarisations' onsets lie close together: their spread, from where one reaches 1 per μm to where all do, is 0.04 eV.", "Up to 13 eV, the mean ε₂, smoothed by 0.1 eV, has 5 peaks, of which the lowest in energy and the most prominent are 0.23 at 6.3 eV, 5.5 at 7.2 eV, 1.9 at 9.7 eV and 2.7 at 11.5 eV."]}, "run_times": {"this_property": ["HSE06 single point with band energies (52 atoms, 16 k-points, bands at 1 k-point): 31 s on 16 vCPUs (Intel Xeon).", "r²SCAN+rVV10 single point with independent-particle optics (52 atoms, 36 k-points, 18-point k-mesh for the optics, 216 bands, k·p interpolation between the k-points): 45 s on 16 vCPUs (Intel Xeon).", "r²SCAN+rVV10 single point with independent-particle optics (52 atoms, 36 k-points, 1 k-point for the optics, 82 empty bands): 29 s on 16 vCPUs (Intel Xeon).", "Together these used 28 vCPU-minutes."]}}